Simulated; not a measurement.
{"formula": "K2PtBr6", "space_group": "Fm-3m", "property": "effective masses", "method": {"name": "r²SCAN+rVV10 without spin–orbit coupling or phonons, as the bare bands' conductivity masses, averaged over each edge's carriers at 300 K", "program": "The DFT code and BoltzTraP2 26.3.1", "known_error": "In our tests against HSE06 with spin–orbit coupling, r²SCAN's mean masses were 8% off for the electrons of 12 semiconductors and 13% off for the holes of nine, which were mostly too light."}, "notes": ["The distance to the next band is the least at one k-point, among the states within 0.1 eV of the edge.", "Spin–orbit coupling on its heavy atoms can change the masses markedly.", "Spin–orbit coupling splits a degenerate valence top, and in our tests on nine cubic crystals made the holes' density-of-states mass 1.8 times lighter.", "The remaining notes are on the crystal's structure and ground state.", "In our tests on compounds of Rh, Ir, Pd, Pt or Au with oxygen or a halogen, the gap in r²SCAN+rVV10 was typically 30 to 50% narrower than HSE06's, which may itself be too wide."], "structure": {"cell": {"a": 10.227}, "sites": [["K", "8c", 0.25, 0.25, 0.25], ["Pt", "4a", 0, 0, 0], ["Br", "24e", 0.2422, 0, 0]], "relaxed_in": "r²SCAN+rVV10", "starting_structure": "a measured one from the Crystallography Open Database"}, "values": {"electron_mass_mₑ": 0.45, "electron_density_of_states_mass_mₑ": 0.91, "effective_density_of_conduction_states_at_300_K_per_cm3": 2.2e+19, "conduction_bottom_at": "X", "distance_to_the_next_conduction_band_eV": 1.18, "hole_mass_mₑ": 1.3, "hole_density_of_states_mass_mₑ": 5.5, "effective_density_of_valence_states_at_300_K_per_cm3": 3.2e+20, "valence_top_at": "Γ", "distance_to_the_next_valence_band_eV": 0.0}, "ground_state": {"method": "r²SCAN+rVV10", "program": "dft", "energy_above_hull_meV_per_atom": 0, "magnetic_order": "none"}, "notes_on_the_results": {"notes": ["Three bands meet at the valence top."]}, "run_times": {"this_property": ["r²SCAN+rVV10 single point with band energies, 2 runs (9 atoms, 4×4×4 k-mesh): 6 s (bands at 3 k-points) and 9 s (bands at 16 k-points) on 4 vCPUs (AMD EPYC).", "r²SCAN+rVV10 single point with band energies, 4 runs (9 atoms, 4×4×4 k-mesh): from 7 s (bands at 88 k-points) to 13 s (bands at 320 k-points) on 16 vCPUs (AMD EPYC), summing to 39 s.", "BoltzTraP2, band interpolation and Boltzmann transport (9 atoms, 7 bands, 204 irreducible k-points): 12 s on 4 vCPUs (Intel Xeon).", "Together these used 12 vCPU-minutes."]}}